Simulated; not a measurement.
{"formula": "SnGe2As4", "space_group": "P-42m", "property": "electric field gradients and quadrupole couplings", "method": {"name": "r²SCAN+rVV10", "program": "dft", "known_error": "In our tests on 74 crystals, 83 quadrupole couplings of various elements lay typically 10% from the measured ones, and within 25% four times in five, though small ones can be far off."}, "notes": ["The gradients are for atoms at rest. Vzz is the tensor's principal value of largest size. A coupling is the size of eQVzz/h, for the isotope's tabulated quadrupole moment Q (Stone, IAEA, INDC(NDS)-0833, 2021).", "Spin–orbit coupling is left out, which can move the gradients at and beside Sn. In our tests it moved some heavy elements' by next to nothing, and Bi's in Bi₂Se₃ by over half."], "caution": "The crystal's structure or ground state is in some doubt; see the notes after the results.", "values": {"sites": {"Sn": {"Vzz_1e21_V_per_m2": -0.66, "asymmetry": 0.0}, "Ge": {"Vzz_1e21_V_per_m2": -0.43, "asymmetry": 0.26, "isotope": "73Ge", "quadrupole_coupling_size_MHz": 2.06, "highest_NQR_line_MHz": 0.341}, "As": {"Vzz_1e21_V_per_m2": -7.37, "asymmetry": 0.52, "Vzz_axis": "at 67° to its shortest bond (to Ge)", "isotope": "75As", "quadrupole_coupling_size_MHz": 55.4, "highest_NQR_line_MHz": 28.9}}}, "structure": {"cell": {"a": 5.508, "c": 5.667}, "sites": [["Sn", "1a", 0, 0, 0], ["Ge", "2f", 0.5, 0, 0.5], ["As", "4n", 0.2896, 0.2896, 0.2353]], "relaxed_in": "r²SCAN+rVV10", "starting_structure": "a calculated one from the Alexandria database"}, "ground_state": {"method": "r²SCAN+rVV10", "program": "dft", "energy_above_hull_meV_per_atom": 54, "magnetic_order": "none"}, "notes_on_the_results": {"notes": ["By Löwdin's projections, As's p orbital along the axis of Vzz holds 1.26 electrons, and the two across it 1.08 each on average. These counts move charge from anions to cations, so they compare only between sites with like neighbours, and to about 0.03 electron. In our tests an imbalance of under 0.2 electron followed the gradient poorly.", "The remaining notes are on the crystal's structure and ground state.", "In r²SCAN+rVV10, a gap as narrow as this crystal's is often half the real one, or less."]}, "run_times": {"this_property": ["r²SCAN+rVV10 single point with electric field gradients (7 atoms, 250 k-points): 13 s on 4 vCPUs (AMD EPYC).", "r²SCAN+rVV10 single point (7 atoms, 250 k-points): 22 s on 4 vCPUs (AMD EPYC).", "Together these used 2.3 vCPU-minutes."]}}